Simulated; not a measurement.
{"formula": "KUPuBr6", "space_group": "P-31c", "property": "Bader charges", "method": {"name": "r²SCAN+U (U = 1 eV on uranium and 1 eV on Pu), with Bader's analysis of the density", "program": "our DFT code", "known_error": "In our tests on over 100 crystals, our DFT code's and VASP's mean charges of an element differed by 0.01 e in the median, and by about 0.3 e at most, in perchlorates, where our DFT code's match a calculation with all the electrons."}, "notes": ["A Bader charge is not an oxidation state: in a salt it's usually smaller, and in an alloy it also counts how the atoms share the space.", "Our own script averages the atoms' charges, and gives any maximum of the density on a bond between two like atoms of a non-metal or metalloid to those atoms.", "The values leave out spin–orbit coupling.", "The remaining notes are on the crystal's structure and ground state.", "The ground state's moments on uranium and plutonium are the spins alone, without the orbital moments that spin–orbit coupling brings. The real moments on uranium and plutonium, and their order, may be quite different, or they may vanish.", "The ground state's two gaps alone don't show whether spin–orbit coupling has inverted the bands.", "In our tests on UO₂, CeO₂ and CeF₃, the gap in r²SCAN+U was about 1 to 3 eV too narrow (against the measured gaps in Chen and Kaltsoyannis, J. Phys. Chem. C 126, 11426, 2022; Lukens et al., Chemical Science, 2023; and Itoh et al., Journal of Luminescence, 2009).", "With spin–orbit coupling a gap in r²SCAN+U is usually too narrow, unless the bands are inverted, so it needn't be nearer the real one than the gap without.", "r²SCAN+U can choose the wrong magnetic order, or give one to a crystal that really has none."], "caution": "The crystal's structure or ground state is in some doubt; see the notes after the results.", "structure": {"cell": {"a": 7.683, "c": 13.977}, "sites": [["K", "2b", 0, 0, 0], ["U", "2c", "1/3", "2/3", 0.25], ["Pu", "2d", "2/3", "1/3", 0.25], ["Br", "12i", 0.0083, 0.3658, 0.1298]], "relaxed_in": "r²SCAN+U (U = 1 eV on uranium and 1 eV on Pu)", "starting_structure": "a calculated one from the Alexandria database"}, "values": {"mean_charges_e": {"K": 0.87, "U": 2.0, "Pu": 1.55, "Br": -0.74}, "mean_basin_volumes_Å3": {"K": 23.4, "U": 23.3, "Pu": 25.1, "Br": 45.1}}, "ground_state": {"method": "r²SCAN+U", "program": "our DFT code", "energy_above_hull_meV_per_atom": 37, "magnetic_order": "ferromagnetic", "kind_of_order_is_decided_in_this_method": false}, "notes_on_the_results": {"notes": ["The basins leave out 4% of the cell, where the density is under 0.001 electrons per bohr³.", "The remaining notes are on the crystal's structure and ground state.", "The lowest calculated mixture of competing phases rests on the fitted energy of U, with which that metal's compounds can be off by 1 eV for each of its atoms. Alloys and other metal-rich compounds of U are left out in r²SCAN+U, and one of them might lower the mixture.", "The magnetic order is undecided, since the lowest states are too close to rank with confidence."]}, "run_times": {"this_property": ["Our DFT code, r²SCAN+U single point with Bader charges (18 atoms, 75 k-points, spin-polarised): 2.5 min on 16 vCPUs (Intel Xeon)."]}}